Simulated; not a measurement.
{"what": "The least recoil energy that knocks AlF off a surface, as in sputtering and in the ion step of plasma atomic layer etching", "surface": "AlN(0001), with NH₂ on three in four of the top Al atoms and NH₃ on the rest, then modified (NH₂ replaced by F: 1 in the cell, or 1.0 per nm²)", "kick": "It's given to the group AlF, led by its Al, along the outward normal. All its atoms get the same velocity, whereas a real collision usually hits one. Of a recoil of the Al alone, only 59% would be the motion of the group as a whole, so its threshold could be quite different.", "series": "Other records change the material, its ending, the modifier, its coverage, the kicked atoms or the angle.", "method": "Born–Oppenheimer molecular dynamics in plane-wave PAW DFT, with r²SCAN in VASP, a cutoff of 400 eV and no dipole correction. It has Γ alone, Gaussian smearing of 0.08 eV, whose free energy it follows, and the PAW files Al, F, H and N.", "search": "The kicked atoms are given one common velocity, and the rest start still, at 0 K. Velocity Verlet moves them on VASP's forces, with no thermostat and a time step that keeps each move under about 0.1 Å. As bonds stretch, the electrons are solved again from spin-polarised starts, and a lower state is taken. A trial near the threshold then goes back to about where that state became the lower. The energy that it still gains is added to the outward motion of the kicked atoms and their ligands. A trial ends once the leading atom has turned back, or has come clear, with whatever it carries, by 2.5 Å more than the covalent radii's sum and at least 4 Å, or by 0.8 Å less once it's over the whole slab and pulled by under 0.2 eV/Å. One that does neither in 1.6 ps or 700 steps, or that nears the slab's next image, counts as not leaving. One that is clear counts as leaving if it has energy to spare. That is its kinetic energy along the normal, less the binding that remains and the numerical drift of the total energy, of which a hot molecule, or one with atoms that weren't kicked, is charged only its rise's share. The binding comes from the slab and the fragment calculated apart, each neutral and as it stands. Kicks are tried until one that takes it off and one that doesn't lie within 6%. That assumes that a stronger kick never does less, which can fail where the atom runs into others or can take them with it. Where that seemed likely, a weaker kick was tried too.", "limits": "This is one site and one direction, and counts only the first flight. What leaves is taken to be neutral, and the electrons stay in their lowest state that was found. Their total spin is free to change, which a real flight may be too quick for, and would then cost more. There are no vibrations, which would spread the threshold, and no spin–orbit coupling, which would lower it for a heavy open-shell atom. It isn't the ion energy at which sputtering begins, since an ion passes on only part of its energy, and that has to be turned outwards.", "check_against_measurements": "Three thresholds in r²SCAN were checked against electron-beam damage. A threshold's largest part is the energy to free an atom, which was checked by 24 elements' cohesive energies, without zero-point or spin–orbit terms. In r²SCAN those are a mean of 0.36 eV (6%) off, and the differences between elements 0.51 eV (25%), of which 94% have the right sign. The three thresholds meet the marks that were set beforehand, and those differences miss theirs, of 20%. Neither check has a surface of this sort, so it's unchecked.", "slab": "Al₄₈FH₃₄N₅₉, over 100 Å². The slab was cut from the bulk crystal, with 4 bilayers, and H on three in four of the back's N atoms, which fills its bands. The lowest 2 bilayers and those H are held. The best arrangements from annealing with the learned potential PET-MAD-S were at most 0.01 eV lower in DFT. Of the surface before its modification: The slab is undoped, so the field of the crystal's spontaneous polarisation isn't screened by carriers. Its lowest empty level lies at its back, which narrows its gap and can take an adsorbate's electron. The modified layer is the lowest, in r²SCAN+rVV10 in our DFT code, of those that learned potentials proposed after 4,380 trial structures. A plasma leaves a layer that is less ordered, and often thicker. Its lattice is r²SCAN+rVV10's, from our DFT code. Its free atoms were relaxed in r²SCAN in VASP, to a largest force of 0.02 eV/Å.", "threshold_in_r²SCAN": {"eV": 15.3, "between_eV": [14.99, 15.69], "found": "as the middle of those two kicks, to within 2.3%", "the_Al_leaves_just_above_it_as": "AlF(NH₂)₂"}, "the_kicked_atoms": {"about": "In r²SCAN, before the kick. Bonds are judged by distance, up to 1.25 times the covalent radii's sum, but none is counted between a compound's cations, and only one for an H on a non-metal. Bader's charges scatter by about 0.1 e between like atoms.", "kicked_mass_Da": 46.0, "depth_of_the_Al_under_the_highest_atom_Å": 2.52, "bonds_to_the_rest_Å": {"Al–N": [1.87, 1.88, 1.88]}, "bonds_within_the_group_Å": {"Al–F": [1.73]}, "Bader_charges_e": {"the_kicked_Al": 2.42, "the_whole_group": 1.54, "mean_of_the_atoms_that_hold_it": {"N": -2.39}}, "the_slab's_gap_on_these_k_points_eV": 3.18}, "frozen_removal_energy": {"about": "The energy to take the kicked atoms far away with every atom frozen, theirs and the slab's, as single points on the r²SCAN structure. The slab and the free atoms are each neutral, and each the lowest that a few starting spins led to. The other methods start from r²SCAN's electronic states, and only rVV10 has long-range dispersion. Nothing relaxes, so it's more than a desorption energy.", "eV": {"r²SCAN": 9.94, "r²SCAN+rVV10": 10.22, "PBEsol": 9.73, "RPBE": 8.3, "HSE06": 9.79}, "the_methods": "agree that it costs energy", "spread_eV": 1.92, "spread_%_of_r²SCAN's": 19.3, "moments_in_r²SCAN_μB": {"free AlF": 0, "the slab that is left": 2.0}}, "trials_in_r²SCAN": [{"kick_eV": 12.74, "outcome": "the Al turned back", "after_fs": 86, "steps_calculated": 59, "highest_rise_of_the_group's_centre_Å": 2.16, "gained_by_changes_of_spin_state_eV": 0.03, "drift_of_the_total_energy_%_of_the_kick": 1.3}, {"kick_eV": 14.21, "outcome": "the Al turned back", "after_fs": 158, "steps_calculated": 114, "highest_rise_of_the_group's_centre_Å": 3.01, "gained_by_changes_of_spin_state_eV": 0.03, "drift_of_the_total_energy_%_of_the_kick": 0.5}, {"kick_eV": 14.99, "outcome": "AlF(NH₂)₂(NH₃) comes clear, but would fall back", "after_fs": 612, "steps_calculated": 421, "highest_rise_of_the_group's_centre_Å": 5.51, "binding_that_remains_eV": 0.07, "spare_eV": -0.13, "gained_by_changes_of_spin_state_eV": 0.01, "drift_of_the_total_energy_%_of_the_kick": 9.1}, {"kick_eV": 15.69, "outcome": "AlF(NH₂)₂ leaves", "after_fs": 322, "steps_calculated": 237, "highest_rise_of_the_group's_centre_Å": 5.98, "binding_that_remains_eV": 0.06, "spare_eV": 0.87, "gained_by_changes_of_spin_state_eV": 0.04, "drift_of_the_total_energy_%_of_the_kick": 4.3}, {"kick_eV": 17.76, "outcome": "AlF leaves", "after_fs": 102, "steps_calculated": 77, "highest_rise_of_the_group's_centre_Å": 4.99, "kinetic_energy_along_the_normal_eV": 3.89, "binding_that_remains_eV": 0.08, "spare_eV": 3.65, "gained_by_changes_of_spin_state_eV": 0.04, "drift_of_the_total_energy_%_of_the_kick": 1.3}], "the_slowest_flight_that_left": {"about": "In r²SCAN, after the kick of 15.69 eV. The rise, the kinetic energy and the pull are along the normal, for the centre of mass of the kicked atoms with any ligands that hung on them, less any that have broken away. Their moment is that within the PAW spheres, which hold only part of it.", "columns": ["fs", "rise_Å", "kinetic_energy_eV", "the_cell's_potential_energy_eV", "pull_back_eV_per_Å", "moment_μB"], "rows": [[6.7, 0.53, 13.99, 1.64, 5.83, 0.0], [13.72, 1.04, 10.46, 4.71, 7.65, 0.0], [21.63, 1.51, 6.87, 7.91, 7.31, 0.0], [33.61, 2.05, 3.37, 11.29, 5.34, 0.0], [48.61, 2.54, 2.06, 11.25, 1.43, 0.28], [66.61, 3.02, 1.41, 11.17, 1.63, 0.24], [90.61, 3.5, 0.59, 13.06, 1.59, 0.25], [175.72, 4.0, 0.11, 10.8, -1.49, 0.0], [211.72, 4.52, 1.08, 11.81, -0.78, 0.0], [236.56, 5.0, 0.61, 10.46, 0.68, 0.0], [265.68, 5.52, 0.54, 11.71, 3.58, 0.0]], "hardest_pull_eV_per_Å": 7.7, "at_a_rise_of_Å": 1.2, "as_AlF(NH₂)₂_comes_clear": {"angle_from_the_normal_deg": 23, "kinetic_energy_of_its_sideways_motion_eV": 0.2, "kinetic_energy_of_its_rotation_and_vibration_eV": 0.82, "kinetic_energy_of_the_slab_eV": 2.52, "largest_move_of_an_atom_of_the_slab_Å": 1.42}}, "tests_of_the_method": {"The frozen removal energy in r²SCAN on a shifted 2×2 mesh": {"eV": 10.0, "difference_eV": 0.06, "difference_%": 0.6}}, "structure": {"about": "In Å, with atoms counted from 0.", "cell": [[10.752, 0.0, 0.0], [-5.376, 9.311, 0.0], [0.0, 0.0, 25.5]], "symbols": ["N", "N", "N", "N", "N", "N", "N", "N", "N", "N", "N", "N", "Al", "Al", "Al", "Al", "Al", "Al", "Al", "Al", "Al", "Al", "Al", "Al", "N", "N", "N", "N", "N", "N", "N", "N", "N", "N", "N", "N", "Al", "Al", "Al", "Al", "Al", "Al", "Al", "Al", "Al", "Al", "Al", "Al", "H", "H", "H", "H", "H", "H", "H", "H", "H", "N", "N", "N", "N", "N", "N", "N", "N", "N", "N", "N", "N", "Al", "Al", "Al", "Al", "Al", "Al", "Al", "Al", "Al", "Al", "Al", "Al", "N", "N", "N", "N", "N", "N", "N", "N", "N", "N", "N", "N", "Al", "Al", "Al", "Al", "Al", "Al", "Al", "Al", "Al", "Al", "Al", "Al", "N", "H", "H", "N", "H", "H", "N", "H", "N", "H", "H", "N", "H", "H", "N", "H", "H", "N", "H", "H", "N", "H", "H", "N", "H", "H", "N", "H", "H", "H", "H", "H", "H", "N", "H", "H", "F"], "positions": [[-0.896, 4.656, 3.023], [-0.897, 7.76, 3.023], [-3.583, 9.31, 3.023], [1.793, 3.106, 3.022], [1.793, 6.206, 3.022], [4.48, 1.552, 3.023], [4.478, 4.656, 3.022], [4.48, 7.759, 3.023], [7.169, 0.002, 3.022], [7.169, 3.103, 3.022], [-3.583, 6.209, 3.023], [9.854, 1.552, 3.022], [-1.755, 6.144, 3.587], [3.621, 0.063, 3.587], [0.896, 1.552, 3.617], [0.823, 4.656, 3.587], [0.896, 7.76, 3.617], [3.62, 3.04, 3.587], [3.62, 6.271, 3.587], [3.621, 9.248, 3.587], [6.199, 1.552, 3.587], [6.272, 4.656, 3.617], [6.199, 7.759, 3.587], [-1.755, 3.167, 3.587], [-1.792, 6.208, 5.482], [3.584, 0.0, 5.482], [0.896, 1.552, 5.482], [0.896, 4.656, 5.482], [0.896, 7.759, 5.482], [3.584, 3.104, 5.482], [3.584, 6.208, 5.482], [8.96, 0.0, 5.482], [6.272, 1.552, 5.482], [6.272, 4.656, 5.482], [-4.48, 7.759, 5.482], [-1.792, 3.104, 5.482], [-0.896, 4.656, 6.07], [-0.896, 7.759, 6.07], [1.792, 0.0, 6.07], [1.792, 3.104, 6.07], [1.792, 6.208, 6.07], [4.48, 1.552, 6.07], [4.48, 4.656, 6.07], [4.48, 7.759, 6.07], [7.168, 0.0, 6.07], [7.168, 3.104, 6.07], [-3.584, 6.208, 6.07], [-0.896, 1.552, 6.07], [-0.885, 7.759, 2.0], [1.787, 0.009, 2.0], [1.786, 3.095, 2.0], [1.787, 6.216, 2.0], [4.49, 4.656, 2.0], [1.787, 9.303, 2.0], [7.163, 3.113, 2.0], [7.163, 6.199, 2.0], [-0.886, 1.552, 2.0], [-0.894, 4.656, 7.961], [-0.888, 7.758, 7.953], [1.788, 0.005, 7.952], [1.787, 3.1, 7.954], [1.793, 6.213, 7.956], [4.479, 1.551, 7.958], [4.483, 4.655, 7.95], [4.478, 7.759, 7.962], [1.789, 9.309, 7.956], [7.167, 3.107, 7.957], [7.167, 6.204, 7.95], [-0.893, 1.55, 7.956], [-1.794, 6.212, 8.562], [-1.796, 9.304, 8.559], [0.894, 1.552, 8.586], [0.904, 4.659, 8.566], [0.899, 7.76, 8.59], [3.579, 3.108, 8.559], [3.584, 6.201, 8.568], [8.955, 0.004, 8.571], [6.272, 1.55, 8.561], [6.269, 4.659, 8.573], [-4.474, 7.758, 8.561], [8.963, 3.1, 8.561], [-1.795, 6.211, 10.444], [-1.796, 9.302, 10.438], [0.89, 1.552, 10.468], [0.905, 4.667, 10.451], [0.901, 7.764, 10.474], [3.577, 3.107, 10.438], [3.593, 6.197, 10.455], [3.575, 9.312, 10.458], [6.267, 1.561, 10.451], [6.27, 4.653, 10.454], [-4.47, 7.752, 10.441], [-1.791, 3.103, 10.453], [-0.892, 4.662, 10.984], [-0.896, 7.756, 11.077], [1.791, -0.002, 11.074], [1.784, 3.104, 11.077], [1.805, 6.22, 11.088], [4.463, 1.55, 10.979], [4.482, 4.647, 11.082], [4.49, 7.759, 10.983], [7.157, 0.009, 11.094], [7.168, 3.11, 11.013], [7.168, 6.199, 11.083], [9.855, 1.545, 11.095], [-0.813, 4.683, 12.926], [-0.791, 5.681, 13.22], [-1.616, 4.215, 13.348], [-0.852, 7.674, 12.94], [-0.061, 8.245, 13.25], [-1.649, 8.104, 13.404], [1.842, 0.033, 12.937], [0.983, 0.454, 13.294], [1.705, 3.153, 12.94], [1.752, 2.227, 13.361], [2.539, 3.623, 13.298], [1.931, 6.343, 12.942], [1.1, 6.747, 13.37], [2.061, 5.458, 13.426], [4.375, 1.528, 12.915], [4.335, 2.494, 13.271], [5.201, 1.031, 13.278], [4.491, 4.52, 12.936], [4.135, 5.277, 13.508], [5.383, 4.246, 13.338], [4.504, 7.771, 12.919], [3.623, 7.306, 13.223], [4.534, 8.758, 13.235], [7.149, 6.217, 12.941], [6.885, 5.34, 13.376], [-2.734, 6.497, 13.388], [9.895, 1.466, 12.949], [9.0, 1.566, 13.417], [5.343, 7.262, 13.248], [10.528, 2.124, 13.397], [0.069, 4.194, 13.201], [1.828, -0.907, 13.335], [3.505, 1.013, 13.178], [7.002, 0.147, 12.936], [7.434, -0.547, 13.536], [7.2, 1.067, 13.321], [7.162, 3.109, 12.738]], "held_atoms": [0, 1, 2, 3, 4, 5, 6, 7, 8, 9, 10, 11, 12, 13, 14, 15, 16, 17, 18, 19, 20, 21, 22, 23, 24, 25, 26, 27, 28, 29, 30, 31, 32, 33, 34, 35, 36, 37, 38, 39, 40, 41, 42, 43, 44, 45, 46, 47, 48, 49, 50, 51, 52, 53, 54, 55, 56], "kicked_atoms": [102, 141], "direction_of_the_kick": [0, 0, 1], "moves_of_over_0.2_Å_by_the_end_of_the_trial_at_15.69_eV": {"N 89": [-0.19, -0.36, -0.16], "N 90": [-0.2, 0.16, -0.13], "N 92": [0.37, 0.06, -0.05], "Al 94": [0.02, 0.13, 0.2], "Al 95": [-0.05, -0.09, 0.35], "Al 100": [0.01, -0.05, 0.24], "Al 102": [1.67, 1.5, 6.36], "Al 103": [-0.06, -0.01, -0.45], "Al 104": [-0.02, -0.03, -0.33], "H 106": [-0.29, 0.11, 0.04], "N 108": [0.06, 0.15, 0.19], "H 109": [0.06, 0.22, 0.05], "H 110": [0.05, 0.27, 0.04], "N 111": [-0.24, -0.11, 0.32], "H 112": [0.78, 0.25, 0.57], "N 113": [-0.02, -0.34, 0.07], "H 114": [-0.83, 0.06, 0.07], "H 115": [-0.45, -0.27, 0.47], "N 116": [-0.2, -0.04, 0.09], "H 117": [-0.21, 0.0, 0.01], "H 118": [-0.1, 0.1, 0.25], "N 119": [0.05, 0.24, 0.11], "H 120": [-0.09, 0.28, -0.07], "H 121": [0.12, 0.36, 0.08], "H 123": [-0.3, -0.18, 0.24], "N 125": [0.0, 0.03, 0.33], "H 126": [1.23, -0.39, 0.41], "H 127": [-1.03, -0.94, 0.24], "N 128": [0.24, -1.0, 5.26], "H 129": [-0.38, -0.6, 4.73], "H 130": [-0.62, -0.63, 5.59], "N 131": [-0.69, 1.31, 3.92], "H 132": [-0.53, 0.64, 3.02], "H 133": [-0.32, 1.34, 0.37], "H 134": [-0.58, 0.7, 2.75], "H 135": [-0.07, 0.36, 0.28], "H 136": [-0.2, -0.04, 0.45], "H 137": [0.2, 0.19, 0.29], "N 138": [0.14, -0.06, 0.15], "H 139": [-0.07, -0.2, 0.09], "H 140": [0.54, -0.25, 0.15], "F 141": [3.18, 1.85, 5.43]}}, "run_times": ["r²SCAN relaxation in VASP (142 atoms): 353 s on 32 vCPUs (AMD EPYC).", "single point in VASP (r²SCAN), 7 runs (130 to 142 atoms): 85 to 503 s each on 32 vCPUs (AMD EPYC, Intel Xeon).", "single points of a free atom or molecule in VASP, in several spin states (r²SCAN), 4 runs (2 to 12 atoms): 37 to 114 s each on 16 vCPUs (AMD EPYC, Intel Xeon).", "a leg of a r²SCAN trajectory in VASP, 14 runs (142 atoms): 1,053 to 5,542 s each on 32 vCPUs (AMD EPYC, Intel Xeon).", "single points in VASP (r²SCAN, r²SCAN+rVV10, PBEsol, RPBE), 2 runs (140 to 142 atoms): 125 to 256 s each on 32 vCPUs (AMD EPYC).", "single points of a free atom or molecule in VASP, in several spin states (r²SCAN, r²SCAN+rVV10, PBEsol, RPBE) (2 atoms): 74 s on 16 vCPUs (AMD EPYC).", "r²SCAN single point in VASP, with Bader's charges by critic2 (142 atoms): 99 s on 32 vCPUs (Intel Xeon).", "single points in VASP (r²SCAN, HSE06), 2 runs (140 to 142 atoms): 357 to 719 s each on 32 vCPUs (AMD EPYC, Intel Xeon).", "single points of a free atom or molecule in VASP, in several spin states (r²SCAN, HSE06) (2 atoms): 58 s on 16 vCPUs (AMD EPYC)."]}